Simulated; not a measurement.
{"formula": "Pb2ZrTiO6", "space_group": "R3m", "property": "Seebeck coefficient against doping and temperature", "of": {"carriers": "holes"}, "method": {"name": "Boltzmann equation at a constant relaxation time, on HSE06's bands with spin–orbit coupling, as our own script fitted them to its levels and r²SCAN's", "program": "The DFT code and BoltzTraP2 26.3.1"}, "notes": ["BoltzTraP2 interpolated the bands from 248 k-points that symmetry leaves distinct, and misses further points near the edges by about 1 meV.", "Each mass is that of one parabolic band with as many holes and the same conductivity or Seebeck coefficient.", "The values without an axis are for grains of all orientations side by side.", "While one sign of carrier conducts, the coefficient depends on how the relaxation time changes with energy, and not on its length. The second set of values has scattering in proportion to the density of states, which in doped crystals missed measurements by more, nearly always falling short, and sometimes had the wrong sign.", "The highest power factor is sought among the dopings of 10¹⁷ to 10²¹ per cm³ that give the coefficient the carriers' own sign, and leave the Fermi level within 0.5 eV of the gap.", "Doping only moves the Fermi level in the static crystal's bands, which is crude at 10²¹ per cm³. Phonon drag and polarons are left out, and whether the crystal can be so doped or so heated isn't calculated.", "The remaining notes are on the crystal's structure and ground state.", "In a wide-gap oxide of Ti, V, Nb, Ta, Mo or W, the gap in r²SCAN is typically 0 to 15% below the measured edge of absorption, by our tests."], "caution": "Some of these results are doubtful; see the notes after them.", "structure": {"cell": {"a": 5.735, "c": 14.245}, "sites": [["Pb", "3a", 0, 0, 0], ["Pb", "3a", 0, 0, 0.4975], ["Zr", "3a", 0, 0, 0.7296], ["Ti", "3a", 0, 0, 0.2297], ["O", "9b", 0.1667, 0.8333, 0.2936], ["O", "9b", 0.1768, 0.8232, 0.7987]], "relaxed_in": "r²SCAN", "starting_structure": "a calculated one from the Materials Project"}, "values": {"net_doping_per_cm3": [1e+18, 1e+19, 1e+20, 1e+21], "seebeck_coefficient_microvolt_per_K": {"300 K": [560, 362, 174, 48], "600 K": [645, 447, 253, 89], "900 K": [695, 497, 301, 122]}, "seebeck_coefficient_with_scattering_by_density_of_states_microvolt_per_K": {"300 K": [516, 319, 136, 25], "600 K": [598, 400, 207, 50], "900 K": [644, 446, 250, 73]}, "seebeck_coefficient_by_axis_microvolt_per_K": {"a": {"300 K": [561, 364, 174, 49], "600 K": [646, 448, 254, 89], "900 K": [696, 498, 302, 123]}, "c": {"300 K": [558, 360, 172, 47], "600 K": [643, 445, 251, 87], "900 K": [692, 494, 298, 119]}}, "conductivity_over_relaxation_time_1e18_per_ohm_m_s": {"300 K": [0.042, 0.42, 4.2, 38], "600 K": [0.041, 0.41, 4.0, 36], "900 K": [0.038, 0.38, 3.7, 33]}, "conductivity_over_relaxation_time_by_axis_1e18_per_ohm_m_s": {"a": {"300 K": [0.044, 0.44, 4.4, 40], "600 K": [0.043, 0.43, 4.2, 38], "900 K": [0.04, 0.4, 3.9, 35]}, "c": {"300 K": [0.039, 0.39, 3.8, 33], "600 K": [0.036, 0.36, 3.6, 31], "900 K": [0.033, 0.33, 3.3, 29]}}, "fermi_level_below_the_valence_band_top_eV": {"300 K": [-0.11, -0.04, 0.03, 0.2], "600 K": [-0.26, -0.14, -0.01, 0.19], "900 K": [-0.44, -0.27, -0.08, 0.17]}, "conductivity_mass_in_electron_masses": {"300 K": [0.67, 0.67, 0.66, 0.75], "600 K": [0.69, 0.69, 0.7, 0.79], "900 K": [0.75, 0.75, 0.76, 0.85]}, "seebeck_mass_in_electron_masses": {"300 K": [1.7, 1.7, 1.6, 1.6], "600 K": [1.6, 1.6, 1.6, 1.6], "900 K": [1.6, 1.6, 1.6, 1.5]}, "highest_power_factor_over_relaxation_time_1e10_W_per_m_K2_s": {"300 K": 13, "600 K": 33, "900 K": 52}, "doping_at_that_power_factor_per_cm3": {"300 K": 2e+20, "600 K": 4e+20, "900 K": 6e+20}, "seebeck_coefficient_at_that_power_factor_microvolt_per_K": {"300 K": 138, "600 K": 147, "900 K": 160}, "gap_of_these_bands_eV": 3.68}, "ground_state": {"method": "r²SCAN", "program": "dft", "energy_above_hull_meV_per_atom": 31, "magnetic_order": "none"}, "notes_on_the_results": {"notes": ["The bands are r²SCAN's, corrected by a fit to HSE06's own levels at 73 k-points. Near the edges the fit misses a point that is left out of it by about 7 meV, on average.", "The bands have a gap of 3.68 eV, against a gap of 2.96 eV in r²SCAN with spin–orbit coupling.", "Within 0.3 eV of their top, the valence bands have maxima at the zone-boundary point k = (0, 0.5, 1) (3 valleys). Here k is in the reciprocal axes of the conventional cell. Near the conduction band's bottom the fit misses one of HSE06's own levels by 48 meV. Valleys with a barrier of under 15 meV between them count as one.", "The remaining notes are on the crystal's structure and ground state.", "Another structure of this formula, one from the Materials Project in space group P4mm, lies 10 meV per atom below the crystal."], "on_the_method": {"known_error": "In our only tests with gaps over 1 eV in r²SCAN, on three oxides and TiCoSb, whose gaps reach 2.2 eV, it fell short of all 14 measured coefficients, typically by a third."}}, "run_times": {"this_property": ["r²SCAN+SOC single point with band energies, 4 runs (10 atoms, 4×4×4 k-mesh): from 15 s (bands at 29 k-points) to 29 s (bands at 141 k-points) on 16 vCPUs (AMD EPYC), summing to 87 s.", "r²SCAN+SOC single point with band energies, 2 runs (10 atoms, 4×4×4 k-mesh): 18 s (bands at 13 k-points) and 22 s (bands at 6 k-points) on 4 vCPUs (AMD EPYC).", "Gaussian-process model of a hybrid's correction to the bands, 4 runs: 2 to 4 s each on 4 vCPUs (AMD EPYC), summing to 11 s.", "HSE06+SOC single point with band energies, 3 runs (10 atoms, 3×3×3 k-mesh, light settings): from 93 s (bands at 20 k-points) to 3.9 min (bands at 27 k-points) on 16 vCPUs (AMD EPYC), summing to 7.8 min.", "BoltzTraP2, band interpolation and Boltzmann transport (10 atoms, 16 bands, 248 irreducible k-points): 8 s on 4 vCPUs (AMD EPYC).", "BoltzTraP2, band interpolation and search for valleys (10 atoms, 16 bands, 248 irreducible k-points): 4 s on 4 vCPUs (AMD EPYC).", "Together these used 2.5 vCPU-hours."]}}